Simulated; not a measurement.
{"property": "core-level binding energies and their shifts (XPS)", "surface": "hydroxylated monoclinic HfO₂(-111), with 2.3 terminal OH and 2.3 bridging OH per nm²", "species": "NMe3 (trimethylamine), adsorbed whole. Its N is bonded to 1 Hf of the surface. Within the slab 1 Hf–O bond formed.", "structure_from": "r²SCAN+rVV10 in our DFT code relaxed it, after a search with a learned potential. It's the lowest structure found in which the adsorbate stays whole, and its reactions, which may lead lower, weren't searched for. In that functional it lies at -1.42 eV from the clean slab and the free adsorbate.", "series": ["Core levels after adsorption of ammonia and the methylamines on hydroxylated monoclinic HfO₂(-111), with 2.3 terminal OH and 2.3 bridging OH per nm², changing the number of methyl groups", "Core levels after adsorption of NMe3 on hydroxylated crystalline oxides, changing the oxide", "Core levels after adsorption of NMe3 on the metals, nitrides and oxides that meet in selective deposition, changing the surface", "Core levels after adsorption of NMe3 on monoclinic HfO₂(-111), changing how the surface is ended"], "slab": "The slab was cut from the bulk crystal, with 3 trilayers, of which the lowest is held. Water was split on it, at places that were sought with the learned potential PET-MAD and ranked in r²SCAN+rVV10. Its back has the same ending, which is held too. Here its cell has 21 H, 78 O, 36 Hf, 3 C and N in all, on 1.31 nm², which makes 0.76 of the added species per nm². A terminal OH can lean over to bridge two Hf at almost no change of energy, so an adsorbate can move it. On the like face of ZrO₂ every OH is bridging.", "definition": "A binding energy is the energy that takes one electron out of that atom's core shell, with the other electrons relaxed and the nuclei held, as in the main line of an X-ray photoelectron spectrum (XPS). It counts from the clean face's vacuum level, with the substrate's own lines held where they are on the clean face, as spectra are aligned in practice. A measured spectrum counts from the sample's Fermi level, and so lies several eV lower, so it's the distances between the lines here, the substrate's included, that compare with one. A shift is this line less the other, so that a positive one is a higher binding energy. Its initial-state part is the change in the depth of the shell's Kohn–Sham level without a hole, and its final-state part is the rest, which is negative where the hole is better screened. Satellites, multiplets and vibrations are left out.", "method": "Plane-wave PAW DFT in VASP 6.6.1, in r²SCAN, HSE06 and PBEsol, all on that one structure, with a cutoff of 450 eV, real-space projectors, Gaussian smearing of 0.05 eV, the Γ point, and the Coulomb kernel cut off across the vacuum. The PAW files are H, O, Hf_sv_GW, C and N_GW. Each energy is the difference of two self-consistent total energies, with and without the hole (ΔSCF). The hole is spherical and has no spin, and the rest of the core is frozen. The runs have no spin. The electron leaves the slab. Our own classical correction turns the thin slab, with a hole in every cell, into a thick solid with one hole. It treats the hole as a charge in a layered dielectric (after Komsa and Pasquarello, Phys. Rev. Lett. 110, 095505, 2013), whose permittivity is the slab's own answer to a field in r²SCAN. With a hole the bands' fillings are held, with few or no empty bands, so VASP's warnings of too few bands and of their order are expected. The energy is minimised until a step gains under 3 meV, or for at most 16 steps (twice, if those still gain over 30), in PBEsol from the ground state's orbitals, and then in each other functional from the last one's. That aims at the state which grows out of the ground state, though where the hole pulls an empty level down, electrons can drift into it. Charges are Bader's, from critic2, and count the hole's own. They're only a rough guide to a shift, since a hole makes its atom's basin swell, and the border between two atoms of one element moves easily. So a species' gain of Bader electrons overstates what the hole draws from the slab, most of all where its atom is bonded to the surface. A bond here is a distance within about 0.4 Å of the sum of two covalent radii.", "scale": "The calculation gives only differences, so each functional is made to match one measured line of each element, which no shift depends on: N 1s at 405.52 eV in NH3 gas (as given by Jana and Herbert, 2023); C 1s at 290.84 eV in CH4 gas (as given by Wang and Chong, 2025); Hf 4f7/2 at 14.2 eV from the Fermi level in hafnium (as given by the X-Ray Data Booklet), with HSE06 made to match r²SCAN on HfCl4 gas instead; O 1s at 539.9 eV in H2O gas (as given by Ozaki et al., 2016). ", "known_errors": "Our lab check was on OH, water and small molecules on oxides, half of them on TiO₂. r²SCAN missed 14 measured shifts between two lines of one element in one sample by 0.30 eV on average, or 11% of their mean size (HSE06 by 0.31 eV and PBEsol by 0.29 eV), and by 1.1 at most, and had the right sign in 14 of the 14 of 0.2 eV or more. It missed 4 distances between lines of unlike elements by 0.34 eV on average, or 0.16% (HSE06 by 0.26 eV and PBEsol by 0.53 eV), and by 0.5 at most. That met our own marks. It had no case like this one, with such a species on this sort of substrate, so these values' errors may be larger. A transition metal's own line in a compound is less sure: r²SCAN missed 6 measured shifts of Ti, Cr, Fe and Co between gases by 0.45 eV on average, or 18% (HSE06 by 0.30 eV). The scale of Hf is set in a metallic crystal, and carries over to other materials less well. On such scales r²SCAN's binding energies of gases were off from measurements by -0.1 to +0.1 eV for Sn, -1.2 to -0.3 eV for Ti, -1.1 to -0.3 eV for Cr, +0.3 to +0.4 eV for Fe and +0.2 to +0.9 eV for Co (at most 0.3%), and no other element was tested. A distance between such a line and another element's has that error too, and shifts between like compounds should be surer. On the molecules by which we chose the PAW files, r²SCAN's shifts differed on average from those of all-electron PySCF, whose whole core relaxes, by 0.04 eV for N (1%; 8 molecules; 0.02 eV in the final-state part alone), 0.05 eV for C (1%; 10 molecules; 0.03 eV in the final-state part alone), 0.04 eV for Hf (2%; 3 molecules; 0.25 eV in the final-state part alone) and 0.03 eV for O (2%; 8 molecules; 0.05 eV in the final-state part alone). In tests on a few insulators and semiconductors, a line moved by 0.03 eV on average and 0.16 at most with the holes twice as far apart, at the same coverage (21 holes, in PBEsol); by 0.03 eV on average and 0.10 at most with a thicker slab (9 holes, in PBEsol); by 0.01 eV on average and 0.08 at most with a finer k-mesh (15 holes, in PBEsol); by 0.03 eV on average and 0.13 at most with a cutoff of 600 eV and exact projectors (9 holes, in r²SCAN). Between our thin slabs of one compound, the distance of the substrate's own lines from each other varies by up to about 0.4 eV (0.7 in SrTiO₃). No shift of a surface species from a free molecule was checked against measurements, and such a one also has the error of the face's vacuum level. The lines are for this coverage, and include the field of the species in the other cells. In three PBEsol tests outside metals, a quarter of the coverage moved a line by 0.14 to 0.37 eV, or 14 to 27% of the species' change to the vacuum level. A line also depends on its structure: bonds 0.02 Å shorter moved one molecule's Hf 4f by 0.22 eV.", "substrate": {"about": "Its own lines are of a hole on one atom near the clean slab's middle, which is only 5 Å under its outermost atoms, moved by their initial-state shifts to the mean of that element's atoms there.", "binding_energy_eV": {"Hf 4f7/2": {"r²SCAN": 21.33, "HSE06": 21.31, "PBEsol": 20.97}, "O 1s": {"r²SCAN": 535.2, "HSE06": 535.2, "PBEsol": 535.35}}, "standard_deviation_of_those_atoms'_levels_in_r²SCAN_eV": {"Hf": 0.05, "O": 0.21}, "electronic_permittivity_in_the_slab's_middle_in_r²SCAN": 4.5, "change_of_the_vacuum_level_from_the_clean_face's_in_r²SCAN_eV": -0.59}, "lines": [{"line": "N 1s", "atom": "N1", "which_is": "N in NMe3, bonded to 3 C, and to Hf of the surface", "atoms_like_it_with_itself": 1, "bond_lengths_ang": {"C": [1.47, 1.48, 1.48], "surface Hf": [2.5]}, "height_over_the_clean_face's_outermost_heavy_atom_ang": 0.7, "binding_energy_eV": {"r²SCAN": 404.82, "HSE06": 404.89, "PBEsol": 404.93}, "shifts": [{"from": "free NMe3's N bonded to 3 C", "eV": {"r²SCAN": 0.07, "HSE06": 0.1, "PBEsol": 0.01}, "initial-state_part_in_r²SCAN_eV": 1.59, "final-state_part_in_r²SCAN_eV": -1.52}], "in_r²SCAN": {"bader_charge_without_and_with_the_hole_e": [-1.16, -1.15], "species'_gain_of_bader_electrons_with_the_hole": 0.15, "correction_for_the_hole's_images_already_included_eV": 2.68}}, {"line": "C 1s", "atom": "C2", "which_is": "C in NMe3, bonded to 3 H and N", "atoms_like_it_with_itself": 3, "bond_lengths_ang": {"H": [1.09, 1.09, 1.1], "N": [1.48]}, "height_over_the_clean_face's_outermost_heavy_atom_ang": 1.1, "binding_energy_eV": {"r²SCAN": 290.51, "HSE06": 290.56, "PBEsol": 290.43}, "shifts": [{"from": "free NMe3's C bonded to 3 H and N", "eV": {"r²SCAN": -0.76, "HSE06": -0.73, "PBEsol": -0.85}, "initial-state_part_in_r²SCAN_eV": 0.55, "final-state_part_in_r²SCAN_eV": -1.31}], "in_r²SCAN": {"bader_charge_without_and_with_the_hole_e": [0.27, -0.83], "species'_gain_of_bader_electrons_with_the_hole": 0.12, "range_of_the_like_atoms'_initial-state_shifts_from_this_one_eV": [-0.15, 0.04], "correction_for_the_hole's_images_already_included_eV": 2.72}}, {"line": "Hf 4f7/2", "atom": "Hf3", "which_is": "surface Hf bonded to 6 O, and to N of the species", "atoms_like_it_with_itself": 1, "bond_lengths_ang": {"O": [2.04, 2.06, 2.13, 2.14, 2.14, 2.3], "species N": [2.5]}, "height_over_the_clean_face's_outermost_heavy_atom_ang": -1.8, "binding_energy_eV": {"r²SCAN": 21.19, "HSE06": 21.18, "PBEsol": 20.84}, "shifts": [{"from": "the substrate's own line", "eV": {"r²SCAN": -0.14, "HSE06": -0.13, "PBEsol": -0.13}, "initial-state_part_in_r²SCAN_eV": -0.18, "final-state_part_in_r²SCAN_eV": 0.04}], "in_r²SCAN": {"bader_charge_without_and_with_the_hole_e": [2.64, 2.77], "correction_for_the_hole's_images_already_included_eV": 2.32}}, {"line": "O 1s", "atom": "O4", "which_is": "surface O bonded to H and 2 Hf", "atoms_like_it_with_itself": 1, "bond_lengths_ang": {"H": [0.96], "Hf": [2.21, 2.3]}, "height_over_the_clean_face's_outermost_heavy_atom_ang": -0.3, "binding_energy_eV": {"r²SCAN": 536.37, "HSE06": 536.36, "PBEsol": 536.4}, "shifts": [{"from": "the substrate's own line", "eV": {"r²SCAN": 1.16, "HSE06": 1.16, "PBEsol": 1.06}, "initial-state_part_in_r²SCAN_eV": 0.23, "final-state_part_in_r²SCAN_eV": 0.93}], "in_r²SCAN": {"bader_charge_without_and_with_the_hole_e": [-1.29, null], "correction_for_the_hole's_images_already_included_eV": 2.42}}, {"line": "Hf 4f7/2", "atom": "Hf5", "which_is": "surface Hf bonded to 7 O", "atoms_like_it_with_itself": 1, "bond_lengths_ang": {"O": "2.10 to 2.30"}, "height_over_the_clean_face's_outermost_heavy_atom_ang": -1.6, "binding_energy_eV": {"r²SCAN": 21.63, "HSE06": 21.63, "PBEsol": 21.26}, "shifts": [{"from": "the substrate's own line", "eV": {"r²SCAN": 0.3, "HSE06": 0.32, "PBEsol": 0.29}, "initial-state_part_in_r²SCAN_eV": 0.18, "final-state_part_in_r²SCAN_eV": 0.12}], "in_r²SCAN": {"bader_charge_without_and_with_the_hole_e": [2.68, 2.82], "correction_for_the_hole's_images_already_included_eV": 2.29}}], "agreement_of_the_functionals": {"shifts_whose_sign_they_agree_on": 4, "shifts_whose_sign_they_disagree_on": 0, "other_shifts_within_0.1_eV_of_zero_in_one_or_more": 1, "their_mean_span": "0.07 eV, or 15% of the shifts' mean size"}, "clean_face's_top_atoms'_binding_energies_in_r²SCAN_eV": ["O bonded to H and Hf, 0.0 Å deep: 535.96", "Hf bonded to 7 O, 1.9 Å deep: 21.28", "Hf bonded to 7 O, 2.2 Å deep: 21.59", "O bonded to H and 2 Hf, 0.6 Å deep: 536.22", "O bonded to 3 Hf, 1.3 Å deep: 534.75", "O bonded to 3 Hf, 1.2 Å deep: 535.15", "Hf bonded to 6 O, 1.9 Å deep: 21.52", "O bonded to 4 Hf, 2.8 Å deep: 535.51", "O bonded to 3 Hf, 2.0 Å deep: 534.75", "O bonded to 3 Hf, 1.7 Å deep: 535.11", "O bonded to 3 Hf, 3.2 Å deep: 535.19"], "structure": {"about": "In Å, with z along the outward normal. The atoms with lines are numbered, and the rest of the species and the slab's nearest atoms follow.", "cell_ang": [[11.87, 0.0, 0.0], [-4.945, 11.033, 0.0], [0.0, 0.0, 24.0]], "atoms": ["N1 0.00 0.00 0.00", "C2 -1.27 0.63 0.41", "Hf3 -0.02 0.00 -2.50", "O4 -1.49 3.62 -1.02", "Hf5 0.38 4.02 -2.29", "C 0.07 -1.34 0.62", "C 1.12 0.80 0.53", "H -0.81 -1.91 0.35", "H 0.98 -1.83 0.31", "H 0.08 -1.23 1.72", "H -1.28 1.67 0.10", "H -1.38 0.59 1.50", "H -2.11 0.09 -0.04", "H 2.05 0.30 0.31", "H 1.01 0.91 1.62", "H 1.12 1.79 0.07", "H -1.92 4.38 -0.60", "O -0.40 2.00 -2.32", "O 0.01 -0.23 -4.55", "O 1.47 3.13 -3.84", "O 1.71 5.60 -2.65", "O -1.25 4.14 -3.62", "O 1.12 -1.79 -2.60", "O 2.02 0.61 -2.44", "O -1.30 -1.62 -1.92", "O 2.15 3.25 -1.32", "O 2.92 -1.87 -0.72", "Hf -2.43 2.56 -2.71", "O -0.60 5.98 -1.89", "O -2.14 0.48 -3.28", "H 2.07 -3.44 -0.98", "O -4.16 -0.59 -1.30", "H 2.66 4.00 -0.92", "O -3.62 4.35 -2.64", "H 3.77 -1.95 -0.28", "H -4.49 -1.37 -0.84", "O 1.53 -4.17 -1.35", "Hf -2.36 5.93 -3.00", "Hf -0.17 -3.40 -2.42", "Hf 3.09 -1.21 -2.66"]}, "run_times": ["the ground state of a slab in VASP, in PBEsol and then r²SCAN and then HSE06, with its answer to a field (139 atoms): 3,403 s on 16 vCPUs (AMD EPYC).", "a core hole of a slab in VASP, in PBEsol and then r²SCAN and then HSE06, 5 runs (139 atoms): 1,774 to 3,318 s each on 16 vCPUs (AMD EPYC, Intel Xeon)."]}